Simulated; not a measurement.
{"formula": "Cu2InGaSe4", "space_group": "I-4", "property": "piezoelectric response", "method": {"name": "r²SCAN, from the Berry phases and stresses of strained cells, the Born charges and the vibrations at Γ, at 0 K", "program": "dft", "known_error": "In our tests of r²SCAN on three crystals like wurtzite, d₃₃ was 2 to 20% from the measured one, and a soft crystal's coefficients, or those whose electrons' and atoms' parts largely cancel, can be much further off."}, "notes": ["The coefficients are the independent ones of one domain, in Voigt's notation, with x along a and y in the plane of a and b. e is for a held strain, and d for a free crystal.", "The remaining notes are on the crystal's structure and ground state.", "r²SCAN puts Cu's and Ag's filled d levels too high, so such a compound's gap is typically 0.6 to 1.1 eV too narrow, and can close."], "caution": "Some of these results are doubtful; see the notes after them.", "values": {"largest_longitudinal_e_C_per_m2": null, "largest_longitudinal_d_pC_per_N": null, "largest_shear_d_pC_per_N": null, "size_of_hydrostatic_d_pC_per_N": null, "largest_longitudinal_g_mV_m_per_N": null, "largest_thickness_coupling_k2_percent": null, "largest_shear_thickness_coupling_k2_percent": null, "largest_clamped_film_e31f_C_per_m2": null, "largest_harvesting_figure_GPa": null, "e_C_per_m2": null, "d_pC_per_N": null}, "structure": {"cell": {"a": 5.702, "c": 11.4}, "sites": [["Cu", "2a", 0, 0, 0], ["Cu", "2c", 0, 0.5, 0.25], ["In", "2b", 0, 0, 0.5], ["Ga", "2d", 0, 0.5, 0.75], ["Se", "8g", 0.2337, 0.2356, 0.1309]], "relaxed_in": "r²SCAN", "starting_structure": "a calculated one from the Materials Project"}, "ground_state": {"method": "r²SCAN", "program": "dft", "energy_above_hull_meV_per_atom": 4, "magnetic_order": "none"}, "notes_on_the_results": {"notes": ["The numbers that follow are only as calculated, and are too unsure to count as results. The response to a field didn't converge with the k-points. The DFT code puts the error of ε∞ at 4.7.", "Piezoelectric stress coefficients, with x along a and y in the plane of a and b: e₁₄ = 0.06, e₁₅ = −0.02, e₃₁ = −0.01 and e₃₆ = 0.07 C/m². Strain coefficients, for a free crystal, as calculated but too unsure to count: d₁₄ = 1.5, d₁₅ = −0.4, d₃₁ = −0.3 and d₃₆ = 1.8 pC/N.", "Elastic constants, with the atoms free and no field: C₁₁ = 87.2, C₁₂ = 53.6, C₁₃ = 54.7, C₃₃ = 88.4, C₄₄ = 37.5, C₆₆ = 37.5 and C₁₆ = 0.5 GPa.", "The longitudinal e is largest in size along (x, y, z) = (0.51, 0.63, 0.58), at +0.07 C/m². Of that, −0.76 comes from the electrons with the atoms held, and +0.83 from the atoms' shifts.", "A plate's most nearly longitudinal thickness vibration has a coupling k² of under 0.1%, however the plate is cut. A shear thickness vibration's k² is up to 0.1%, with the normal along (x, y, z) = (−0.08, 0.71, 0.70).", "In a film that its substrate holds in the plane, the transverse coefficient e₃₁,f, which is the charge on its faces for a stretch in the plane, is up to 0.07 C/m² in size, with the film's normal along c. The harvesting figure e₃₁,f²/ε is under 0.1 GPa.", "In size, the largest longitudinal d is 1.0 pC/N, along (x, y, z) = (0.49, 0.65, 0.58). The largest voltage coefficient g of a plate with electrodes on its faces, which is d over the free crystal's permittivity, both along its normal, is 8.3 mV m/N, along (x, y, z) = (0.50, 0.65, 0.57). The largest shear coefficient of any cut is 1.9 pC/N in size, with the field along c, and the shear in the plane normal to the field. The crystal isn't polar, so an equal pressure on all sides gives no polarisation.", "No total e here reaches 0.1 C/m², and two programs' values can differ by 0.02 C/m², so e and the figures that follow from it are rough."]}, "run_times": {"this_property": ["r²SCAN DFPT Γ-point phonons, permittivity and Born charges with their ground state (8 atoms, 200 k-points, 800-point k-mesh for the field's response in a reduced basis): 2.9 min on one H100 GPU.", "r²SCAN DFPT permittivity and Born charges with their ground state (8 atoms, 864 k-points, 2,304-point k-mesh for the field's response in a reduced basis): 8.1 min on 32 vCPUs (AMD EPYC).", "r²SCAN single point with Berry-phase polarisation (8 atoms, 8×8×8 k-mesh): 2.0 min on 4 vCPUs (Intel Xeon).", "r²SCAN single point with Berry-phase polarisation, 4 runs (8 atoms, 8×8×8 k-mesh): 51 to 89 s each on 16 vCPUs (AMD EPYC), summing to 4.7 min.", "Together these used 5.7 vCPU-hours and 2.9 min of an H100."]}}